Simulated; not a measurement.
{"formula": "Sr3Zn2Al7", "space_group": "R-3m", "property": "Bader charges", "method": {"name": "r²SCAN, with Bader's analysis of the density", "program": "our DFT code", "known_error": "In our tests on over 100 crystals, our DFT code's and VASP's mean charges of an element differed by 0.01 e in the median, and by about 0.3 e at most, in perchlorates, where our DFT code's match a calculation with all the electrons."}, "notes": ["Sites are numbered by element in the order of the structure's list, and are given only where an element's atoms differ by 0.05 e or more.", "A Bader charge is not an oxidation state: in a salt it's usually smaller, and in an alloy it also counts how the atoms share the space.", "Our own script averages the atoms' charges, and gives any maximum of the density on a bond between two like atoms of a non-metal or metalloid to those atoms.", "Electrons between the atoms, as in an electride, count as an atom's unless the density has a maximum there."], "values": {"mean_charges_e": {"Sr": 1.24, "Zn": -1.03, "Al": -0.24}, "charges_of_unlike_sites_e": {"Sr1": 1.32, "Sr2": 1.2, "Al1": -0.42, "Al2": -0.21}, "mean_basin_volumes_Å3": {"Sr": 19.3, "Zn": 22.4, "Al": 22.1}}, "structure": {"cell": {"a": 5.777, "c": 26.714}, "sites": [["Sr", "3a", 0, 0, 0], ["Sr", "6c", 0, 0, 0.142], ["Zn", "6c", 0, 0, 0.3353], ["Al", "3b", 0, 0, 0.5], ["Al", "18h", 0.1638, 0.8362, 0.2546]], "relaxed_in": "r²SCAN", "starting_structure": "a calculated one from the Alexandria database"}, "ground_state": {"method": "r²SCAN", "program": "our DFT code", "energy_above_hull_meV_per_atom": 35, "magnetic_order": "none"}, "run_times": {"this_property": ["Our DFT code, r²SCAN single point with Bader charges (12 atoms, 392 k-points): 28 s on 4 vCPUs (AMD EPYC)."]}}